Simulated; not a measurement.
{"formula": "CeThN3H", "space_group": "P3m1", "property": "spin–orbit splittings at the band edges", "method": {"name": "r²SCAN with spin–orbit coupling", "program": "dft", "known_error": "In our tests on 11 semiconductors with no atom heavier than tellurium, r²SCAN's split-off energies were typically 5% under the measured ones (in Carrier and Wei, arXiv:cond-mat/0403409), while its gaps are usually too narrow, and its spin splittings have had only one test against measurement (Sakano et al., arXiv:1205.3005)."}, "notes": ["The bands, and so the gap, were made self-consistent with spin–orbit coupling, with no atom moved.", "Coordinates of k are in the reciprocal axes of the conventional cell.", "The remaining notes are on the crystal's structure and ground state.", "The gap in r²SCAN is typically 20 to 30% too narrow, by our tests."], "structure": {"cell": {"a": 3.952, "c": 6.136}, "sites": [["Ce", "1a", 0, 0, 0], ["Th", "1b", "1/3", "2/3", 0.4746], ["N", "1a", 0, 0, 0.3553], ["N", "1b", "1/3", "2/3", 0.0659], ["N", "1c", "2/3", "1/3", 0.6932], ["H", "1c", "2/3", "1/3", 0.8598]], "relaxed_in": "r²SCAN", "starting_structure": "a calculated one, made by putting other elements into a structure from the Materials Project or the Crystallography Open Database and relaxing it with the learned potential PET-OMat"}, "values": {"r²SCAN_gap_without_the_coupling_eV": 1.26, "r²SCAN_gap_with_the_coupling_eV": 1.18, "valence_top_at": "K", "conduction_bottom_at": "near k = (0, 0.22, 0.08)", "valence_spin_splitting_meV": 39, "conduction_spin_splitting_meV": 36}, "ground_state": {"method": "r²SCAN", "program": "dft", "energy_above_hull_meV_per_atom": 16, "magnetic_order": "none"}, "notes_on_the_results": {"notes": ["Without the coupling, neither edge is a threefold level that lies clear of the other bands, so no split-off energy is given.", "Spins at the valence edge: the band's two branches lie 39 meV apart, with their spins along [0 0 1]. The edge is a valley away from the k-points at which time reversal makes them meet, so it has no linear coefficient. Of such points the band comes nearest to the edge at L, 106 meV lower, near which its branches part by 2αk, with α of 0.34 eV Å roughly along [3 1 −2], 0.10 along [0 1 0], and next to nothing at right angles to both.", "Spins at the conduction edge: the band's two branches lie 36 meV apart. The edge is a valley away from the k-points at which time reversal makes them meet, so it has no linear coefficient. Of such points the band comes nearest to the edge at Γ, 11 meV higher, near which its branches part by 2αk, with α of 0.08 eV Å across [0 0 1] and next to nothing along it."]}, "run_times": {"this_property": ["r²SCAN+SOC single point with band energies (6 atoms, 144 k-points, with a search for the band edges over many further k-points): 9 s on 16 vCPUs (Intel Xeon)."]}}